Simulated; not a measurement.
{"material": "Ti₃AlC₂ on 6H-SiC(000-1)", "family": "contacts to silicon carbide", "design": {"semiconductor": "6H-SiC", "face": "(000-1)", "contact": "Ti3AlC2"}, "name": "Ti₃AlC₂ on 6H-SiC(000-1)", "semiconductor": "6H-SiC", "semiconductor_face": "(000-1)", "contact": "Ti3AlC2", "contact_structure": "MAX phase", "contact_space_group": "P6_3/mmc", "spin": "none, so any magnetic order is left out", "terminating_element": null, "segregated_element": null, "method": "Periodic cells of alternating semiconductor and contact, each with two interfaces and its own orientation of the contact, which takes the strain. The learned potential PET-MAD chose each cell's endings and arrangement. Our DFT code then relaxed all but the semiconductor's middle in r²SCAN (PAW, 480 eV). A barrier joins r²SCAN's Fermi level to the bulk's HSE06 band edges through the electrostatic potential in that middle, with spin–orbit coupling in the valence edge. It is the named face's, and the interface energy is the mean of that face's and the opposite one's. The interface energy is against the bulk semiconductor and the strained contact, whose strain energy is the learned potential's, at the chemical potentials given, which are in the middle of any range that is left free, and against the pure element for any added atoms. That with no reservoir has each cell at the potentials that favour it least, of those that the two crystals allow. A relaxation has settled once its forces are under 0.12 eV/Å and the next step promises under 0.03 eV, or once they are under 0.35 eV/Å and two steps have gained under 0.03 eV.", "check_against_measurements": {"summary": "This method failed its comparison with measurements on such contacts. Against 8 published barriers of cleanly laid or reacted contacts on bare 6H-SiC, it was 0.39 eV off (root mean square), and 0.18 eV too high on average. Seven more, on oxygen-covered 3C-SiC, were 0.71 eV too low. Over all 15, the difference between two contacts was 0.51 eV off, which is worse than the 0.41 eV of predicting none, and had the right sign in only 12 of 23 pairs that differ by 0.2 eV or more. Most compounds, and interface energies, are unchecked. The calculated gaps are 0.11 to 0.14 eV under the measured ones in Hara's thesis (Kyoto University). So these values are this method's, and aren't known to be a real contact's.", "properties": {}}, "notes": ["on this polar face the barrier is rough, as the potential's slope in the semiconductor's middle is followed in a straight line to the face", "every interface is clean and at 0 K; the search lets the outer 3 to 4 Å of each crystal mix, which for a reactive metal can take up most or all of the contact, as that may be only 11 Å thick", "the search is short and can miss the lowest arrangement, and the barriers have no image lowering or band bending", "the k-mesh is shifted to leave out the zone's centre, so states at a band's very edge aren't sampled; a negative barrier means that the Fermi level lies in the band, and its size is rough", "VASP supplied the band edges' small steps from the k-mesh to the true extrema, and the spin–orbit shift", "the search could add or remove outer atoms, so the element that meets the contact needn't be the one that usually ends this face"], "caution": "Some of these results are doubtful; see the notes after them.", "electron_barrier_eV": 0.32, "hole_barrier_eV": 2.59, "hse06_band_gap_eV": 2.91, "interface_energy_J_per_m2": -1.76, "interface_energy_with_no_reservoir_J_per_m2": 0.61, "values_are": "means over the cells", "cells_without_a_result": 0, "barrier_standard_error_eV": 0.27, "barrier_standard_error_is": "from the 0.27 eV by which such a contact's cells usually scatter", "chemical_potentials_against_the_elements_eV": {"Si": -0.36, "C": -0.36, "Ti": -0.81, "Al": -2.43}, "cells": [{"contact_face": "(0001)", "contact_strains_percent": [0.2, 0.2], "area_angstrom2": 24.6, "formula": "C45Al6Si27Ti27", "electron_barrier_eV": 0.32, "hole_barrier_eV": 2.59, "interface_energy_J_per_m2": -1.76, "rough_electron_barrier_at_the_opposite_face_eV": 0.98, "k_mesh": [6, 6, 1], "largest_force_eV_per_angstrom": 0.059, "relaxation_settled": true, "thickest_mixed_layer_angstrom": 0.0, "contact_atoms": 51, "contact_atoms_over_3.6_angstrom_from_the_semiconductors": 42, "structure_from_the_learned_potential": {"lattice_angstrom": [[4.615, 2.664, 0.0], [-4.615, 2.664, 0.0], [1.532, -0.904, 47.836]], "species": ["Ti", "Ti", "Ti", "C", "C", "C", "Ti", "Ti", "Ti", "Si", "Si", "Si", "C", "C", "C", "Si", "Si", "Si", "C", "C", "C", "Si", "Si", "Si", "C", "C", "C", "Si", "Si", "Si", "C", "C", "C", "Si", "Si", "Si", "C", "C", "C", "Si", "Si", "Si", "C", "C", "C", "Si", "Si", "Si", "C", "C", "C", "Si", "Si", "Si", "C", "C", "C", "Si", "Si", "Si", "C", "C", "C", "Ti", "Ti", "Ti", "C", "C", "C", "Ti", "Ti", "Ti", "C", "C", "C", "Ti", "Ti", "Ti", "Al", "Al", "Al", "Ti", "Ti", "Ti", "C", "C", "C", "Ti", "Ti", "Ti", "C", "C", "C", "Ti", "Ti", "Ti", "Al", "Al", "Al", "Ti", "Ti", "Ti", "C", "C", "C"], "cartesian_positions_angstrom": [[-1.536, 4.445, -14.752], [0.002, 1.78, -14.752], [1.54, 4.445, -14.752], [0.003, 5.331, -13.49], [-1.535, 2.666, -13.49], [1.541, 2.666, -13.49], [0.001, 3.556, -12.354], [3.078, 3.556, -12.354], [-3.076, 3.556, -12.354], [-0.001, 1.778, -10.358], [-1.539, 4.442, -10.357], [1.537, 4.442, -10.357], [-0.001, 3.555, -9.766], [3.076, 3.555, -9.766], [1.538, 0.89, -9.766], [-1.538, 0.89, -7.862], [1.539, 0.89, -7.862], [-0.0, 3.555, -7.862], [-1.538, 2.666, -7.256], [-4.614, 2.666, -7.257], [1.539, 2.666, -7.257], [-1.537, 2.665, -5.348], [0.001, 0.001, -5.348], [1.54, 2.665, -5.348], [1.539, 0.888, -4.727], [-1.537, 0.889, -4.727], [0.001, 3.553, -4.727], [1.538, 0.888, -2.831], [-1.538, 0.888, -2.831], [0.0, 3.553, -2.831], [0.0, 1.776, -2.204], [1.538, 4.441, -2.204], [-1.538, 4.441, -2.204], [0.0, 1.776, -0.317], [1.538, 4.441, -0.317], [-1.538, 4.441, -0.317], [-1.538, 2.664, 0.307], [0.0, 0.0, 0.307], [1.538, 2.664, 0.307], [-1.538, 2.664, 2.2], [0.0, 0.0, 2.2], [1.538, 2.664, 2.2], [0.0, 1.776, 2.831], [1.538, 4.441, 2.831], [-1.538, 4.441, 2.831], [-0.0, 1.774, 4.713], [1.538, 4.439, 4.713], [-1.539, 4.439, 4.713], [1.538, 0.886, 5.348], [-1.538, 0.886, 5.348], [-0.0, 3.551, 5.348], [1.538, 0.886, 7.222], [-1.539, 0.886, 7.222], [-0.001, 3.55, 7.222], [-0.001, -0.003, 7.857], [-1.539, 2.662, 7.857], [1.538, 2.662, 7.857], [1.54, 2.661, 9.731], [-1.537, 2.661, 9.731], [-4.614, 2.661, 9.731], [-3.075, 3.548, 10.412], [0.002, 3.548, 10.412], [-1.537, 0.884, 10.412], [-3.075, 1.772, 12.061], [0.002, 1.772, 12.061], [-1.537, 4.437, 12.061], [-1.537, 2.658, 13.155], [-4.614, 2.658, 13.155], [1.54, 2.658, 13.155], [0.0, 3.549, 14.44], [-1.538, 0.884, 14.44], [-3.076, 3.549, 14.44], [-3.076, 1.77, 15.747], [-1.538, 4.434, 15.747], [0.001, 1.77, 15.747], [-4.614, 2.658, 16.812], [1.539, 2.658, 16.812], [-1.538, 2.658, 16.812], [1.535, 0.882, 19.104], [-1.542, 0.882, 19.104], [-0.003, 3.547, 19.104], [-0.005, 5.32, 21.392], [1.533, 2.655, 21.392], [-1.543, 2.655, 21.392], [1.534, 4.431, 22.464], [-1.543, 4.431, 22.464], [-0.004, 1.767, 22.464], [-3.081, 3.544, 23.757], [3.073, 3.544, 23.757], [-0.004, 3.544, 23.757], [-0.005, 5.319, 25.053], [1.534, 2.655, 25.053], [-1.543, 2.655, 25.053], [1.533, 4.431, 26.125], [-1.544, 4.431, 26.125], [-0.006, 1.766, 26.125], [1.532, 0.879, 28.415], [-1.544, 0.879, 28.415], [-0.006, 3.543, 28.415], [-3.081, 1.764, 30.703], [-1.542, 4.429, 30.703], [-0.004, 1.764, 30.703], [-4.619, 2.651, 31.771], [1.534, 2.651, 31.771], [-1.542, 2.651, 31.771]]}, "structure_relaxed_in_r2scan": {"lattice_angstrom": [[4.615, 2.664, 0.0], [-4.615, 2.664, 0.0], [1.534, -0.905, 47.883]], "species": ["Ti", "Ti", "Ti", "C", "C", "C", "Ti", "Ti", "Ti", "Si", "Si", "Si", "C", "C", "C", "Si", "Si", "Si", "C", "C", "C", "Si", "Si", "Si", "C", "C", "C", "Si", "Si", "Si", "C", "C", "C", "Si", "Si", "Si", "C", "C", "C", "Si", "Si", "Si", "C", "C", "C", "Si", "Si", "Si", "C", "C", "C", "Si", "Si", "Si", "C", "C", "C", "Si", "Si", "Si", "C", "C", "C", "Ti", "Ti", "Ti", "C", "C", "C", "Ti", "Ti", "Ti", "C", "C", "C", "Ti", "Ti", "Ti", "Al", "Al", "Al", "Ti", "Ti", "Ti", "C", "C", "C", "Ti", "Ti", "Ti", "C", "C", "C", "Ti", "Ti", "Ti", "Al", "Al", "Al", "Ti", "Ti", "Ti", "C", "C", "C"], "cartesian_positions_angstrom": [[-1.538, 4.442, -14.816], [0.0, 1.777, -14.816], [1.538, 4.442, -14.816], [0.0, 5.33, -13.571], [-1.538, 2.666, -13.571], [1.538, 2.666, -13.571], [0.0, 3.553, -12.443], [3.077, 3.553, -12.443], [-3.076, 3.553, -12.443], [-0.0, 1.777, -10.39], [-1.538, 4.442, -10.39], [1.538, 4.442, -10.39], [0.0, 3.553, -9.743], [3.076, 3.554, -9.743], [1.538, 0.889, -9.743], [-1.538, 0.889, -7.869], [1.539, 0.889, -7.869], [0.0, 3.553, -7.869], [-1.538, 2.665, -7.24], [-4.615, 2.665, -7.241], [1.539, 2.665, -7.241], [-1.538, 2.665, -5.351], [-0.0, 0.001, -5.351], [1.538, 2.665, -5.351], [1.538, 0.889, -4.714], [-1.538, 0.889, -4.714], [-0.0, 3.553, -4.714], [1.538, 0.888, -2.831], [-1.538, 0.888, -2.831], [0.0, 3.553, -2.831], [0.0, 1.776, -2.204], [1.538, 4.441, -2.204], [-1.538, 4.441, -2.204], [0.0, 1.776, -0.317], [1.538, 4.441, -0.317], [-1.538, 4.441, -0.317], [-1.538, 2.664, 0.307], [0.0, 0.0, 0.307], [1.538, 2.664, 0.307], [-1.538, 2.664, 2.2], [0.0, 0.0, 2.2], [1.538, 2.664, 2.2], [0.0, 1.776, 2.831], [1.538, 4.441, 2.831], [-1.538, 4.441, 2.831], [-0.001, 1.776, 4.718], [1.538, 4.441, 4.718], [-1.539, 4.441, 4.718], [1.537, 0.888, 5.348], [-1.539, 0.888, 5.348], [-0.001, 3.552, 5.348], [1.538, 0.886, 7.235], [-1.539, 0.886, 7.235], [-0.0, 3.551, 7.235], [-0.0, -0.002, 7.859], [-1.539, 2.662, 7.859], [1.538, 2.662, 7.859], [1.537, 2.662, 9.753], [-1.539, 2.662, 9.753], [-4.616, 2.662, 9.753], [-3.078, 3.55, 10.409], [-0.001, 3.55, 10.409], [-1.539, 0.886, 10.409], [-3.078, 1.775, 12.09], [-0.001, 1.775, 12.09], [-1.54, 4.439, 12.09], [-1.54, 2.662, 13.172], [-4.616, 2.662, 13.172], [1.537, 2.662, 13.172], [-0.002, 3.548, 14.432], [-1.54, 0.884, 14.432], [-3.078, 3.548, 14.432], [-3.078, 1.772, 15.74], [-1.54, 4.437, 15.74], [-0.002, 1.772, 15.74], [-4.617, 2.656, 16.8], [1.537, 2.656, 16.8], [-1.54, 2.656, 16.8], [1.536, 0.872, 19.087], [-1.541, 0.872, 19.087], [-0.002, 3.536, 19.087], [-0.003, 5.315, 21.378], [1.535, 2.651, 21.378], [-1.541, 2.651, 21.378], [1.535, 4.432, 22.447], [-1.542, 4.432, 22.447], [-0.003, 1.767, 22.447], [-3.08, 3.542, 23.742], [3.073, 3.542, 23.742], [-0.003, 3.542, 23.742], [-0.003, 5.318, 25.033], [1.535, 2.653, 25.033], [-1.542, 2.653, 25.033], [1.535, 4.435, 26.106], [-1.542, 4.435, 26.106], [-0.003, 1.77, 26.106], [1.535, 0.882, 28.391], [-1.542, 0.882, 28.391], [-0.004, 3.547, 28.391], [-3.08, 1.763, 30.686], [-1.542, 4.428, 30.686], [-0.004, 1.763, 30.686], [-4.619, 2.648, 31.745], [1.534, 2.648, 31.745], [-1.542, 2.648, 31.745]]}}], "notes_on_the_results": {"notes": ["a negative interface energy may mean that the two crystals gain by reacting, or may come from where a free chemical potential was put in its range. The barrier is that of the arrangements found, and another search could give a different one", "the search could add or remove atoms at the chemical potentials given, as if from a reservoir, and the interface energy includes what that gained; had the two crystals been their only source, with pure elements left over, the same cells would give 0.61 J/m², or less if those elements reacted in turn"]}, "run_times": ["structure search with the learned potential PET-MAD, 2 runs (105 to 203 atoms): 600 to 1,909 s each on 16 vCPUs (AMD EPYC).", "r²SCAN relaxation in our DFT code (105 atoms): 175 s on 16 vCPUs (AMD EPYC).", "r²SCAN single point in our DFT code (105 atoms): 223 s on 16 vCPUs (AMD EPYC)."]}